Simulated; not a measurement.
{"formula": "MnPd2Te2", "space_group": "Ibam", "property": "orbital make-up of the electronic states", "method": {"name": "r²SCAN, with Löwdin's projections of the states", "program": "our DFT code", "known_error": "In our tests on 61 crystals, our DFT code and VASP agreed within 0.05 eV on a centre and 1 point on a share nine times in ten, but another choice of orbitals often changes a share by 10 to 60% of itself, and typically moves a centre by 0.1 eV, or by 0.3 for an early metal's d and 0.7 for a metal's p."}, "notes": ["Our DFT code projects the states on free atoms' orbitals, made orthogonal by Löwdin's method, and our own script averages over energy, so counts and shares are approximate.", "A shell's centre is the mean energy of the middle 80% of its filled states, over all its element's atoms, and its marks are the means around their 10% and 90% points. Its count includes its share of the bonds, so a formally empty shell has one too.", "Energies are from the Fermi level, and states are counted down to −12 eV, or −17 for Te 5s and Te 5p. A shell may have gaps between its marks, so its centre is a mean and needn't be a level. Weight in a distant band can pull a mark far out, and the centre too.", "Densities of states are of both spins, and are converged to about 5%, except beside narrow peaks and in dips. Those at the Fermi level are averaged over about 0.1 eV, so beside a steep edge they take in its tail.", "The rest of the states lies in shells that aren't named, such as most elements' outer s, or in no orbital, as between the atoms. Most metals' empty p shells aren't projected on, so their neighbours' counts and shares take in part of that weight.", "These states are calculated without spin–orbit coupling, which would split Te 5p.", "The remaining notes are on the crystal's structure and ground state.", "r²SCAN can give a metal moments that are too large, or that the real one lacks, and can choose the wrong order."], "caution": "The crystal's structure or ground state is in some doubt; see the notes after the results.", "values": {"filled_shells": {"Mn 3d": {"electrons_per_atom": 5.5, "centre_eV": -3.28, "lower_mark_eV": -4.9, "upper_mark_eV": -1.3}, "Pd 4d": {"electrons_per_atom": 9.3, "centre_eV": -2.83, "lower_mark_eV": -4.7, "upper_mark_eV": -1.3}, "Te 5s": {"electrons_per_atom": 1.8, "centre_eV": -11.94, "lower_mark_eV": -12.7, "upper_mark_eV": -6.2}, "Te 5p": {"electrons_per_atom": 4.3, "centre_eV": -3.81, "lower_mark_eV": -5.9, "upper_mark_eV": -0.7}}, "states_at_the_fermi_level_per_eV_per_atom": 0.37, "mean_states_per_eV_per_atom_in_ranges_from_the_fermi_level": {"−1.5 to 0 eV": 0.68, "−0.3 to 0 eV": 0.45, "0 to 0.3 eV": 0.4, "0 to 1.5 eV": 0.44}, "shares_at_the_fermi_level_percent": {"Te 5p": 42, "Pd 4d": 32, "Mn 3d": 15, "Te 5s": 3, "the rest": 9}, "states_at_the_fermi_level_per_eV_per_atom_of_its_element": {"Mn 3d": 0.27, "Pd 4d": 0.29, "Te 5s": 0.024, "Te 5p": 0.39}}, "structure": {"cell": {"a": 6.604, "b": 11.09, "c": 5.662}, "sites": [["Mn", "4a", 0, 0, 0.25], ["Pd", "8j", 0.198, 0.3855, 0], ["Te", "8j", 0.2776, 0.139, 0]], "relaxed_in": "r²SCAN", "starting_structure": "a calculated one from the Alexandria database"}, "ground_state": {"method": "r²SCAN", "program": "our DFT code", "energy_above_hull_meV_per_atom": 146, "magnetic_order": "antiferromagnetic"}, "notes_on_the_results": {"notes": ["Within 1.5 eV of the Fermi level the density of states, per eV and atom and averaged over about 0.1 eV, is highest (0.88) at the lower end of that range. Within 1.5 eV of the Fermi level it is lowest (0.37) at +0.05 eV.", "The remaining notes are on the crystal's structure and ground state.", "The crystal's relaxation moved far from the starting structure.", "A non-collinear magnetic order, of which none was calculated, is likely to be lower.", "In its magnetic order, a distortion strains the crystal by up to 0.5% and shifts atoms by up to 0.02 Å, which is averaged out in the structure that is given."]}, "run_times": {"this_property": ["Our DFT code, r²SCAN single point with density of states (20 atoms, 120 k-points, 800-point k-mesh for the density of states, spin-polarised): 5.2 min on 16 vCPUs (AMD EPYC)."]}}